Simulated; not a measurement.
{"fragment": "Hf(NH2)(HI)I", "formula": "HfH3NI2", "face": "HfN(100)", "about": "Part of a network of reactions for the thermal atomic layer deposition of HfN on itself. The slab was cut from the crystal at rev-vdW-DF2's lattice (a = 4.529 Å), and is 6.9 Å thick, with its lowest 50% of atoms held and Hf and N outermost. In rev-vdW-DF2 it had the lowest surface energy of 6 endings with the film's own formula, of 6 low-index faces that aren't polar, each in its smallest cell. In rev-vdW-DF2's tests of this slab with Cl, CO and an adatom, a finer k-mesh than the energies' moved an energy of adsorption by up to 0.02 eV (1.1%), a wider cell (where the site was the same) by 0.01 eV (0.6%), and more held layers by 0.07 eV (3.0%), where the percentages are of those energies' mean size. Its low work function can bring the program's warning of density in the vacuum, but 7.5 Å more vacuum moved the energies of NH₃, NH₂ and Br by at most 0.001 eV (0.1% of their binding). Vibrations are taken on a rigid slab, so by the reduced mass the stretch of a bond to one of its N, other than H's, can be a quarter or more too low.", "method": "Plane-wave PAW DFT. rev-vdW-DF2 made the structures and vibrations, from starts that learned potentials proposed, and r²SCAN+rVV10, optB88-vdW and RPBE are single points on those structures. optB88-vdW is close kin to rev-vdW-DF2, so their agreement shows little, and RPBE has no dispersion, so it binds large fragments too weakly. A star marks what is adsorbed. Each fragment is alone in its cell on a clean face, where a film that grows is crowded and rough. Energies are electronic, with no zero-point energy unless they say so. The slab is Hf40N40, with its lowest 40 atoms held, in a cell of 1.03 nm² by 25 Å, with a dipole correction. Its k-mesh is 2×2 shifted for structures and 3×3 for energies, which are extrapolated from a Gaussian smearing of 0.2 eV. Each energy had a search for lower electronic states. rev-vdW-DF2's also tested for a magnet, and the other methods have spin only where it found one. Free molecules and solids were relaxed in rev-vdW-DF2 too, in cells and meshes of their own, and each method has one cutoff for them and the slab. Atoms count as bonded within 1.22 times the sum of their covalent radii plus 0.1 Å, and hollows of different stacking aren't told apart. Wavenumbers are with the slab held still, so by the reduced mass the stretch of a bond to one of its atoms is too low, by up to about half where that atom is much the lighter.", "search": "The learned potential PET-MAD relaxed 112 starts, which were made by docking it at random sites. It then tried 64 changes to the lowest. Another learned potential relaxed 144 more starts. DFT relaxed 3 of the proposed structures.", "known_errors": ["Against 9 binding energies of H, O and small molecules on Ru, Rh and Ir, derived from measurements, the mean absolute error was 0.33 eV (29% of the mean size) in rev-vdW-DF2, 0.49 (43%) in r²SCAN+rVV10, 0.33 (29%) in optB88-vdW and 0.29 (25%) in RPBE. In rev-vdW-DF2, all of them were too strong. RPBE's error is mostly that of NH₃ and two alkanes, which it binds too weakly or not at all. In rev-vdW-DF2, 7 differences between them of over 0.2 eV (0.61 on average) were 25% off, and 100% had the right sign. So rev-vdW-DF2 missed our pass mark (0.2 eV and 25%, with differences under 50% off and 85% right in sign). Trends between faces are barely tested. No measured case had a halogen, a precursor or a large ligand, or was on Mo or a compound.", "In all 26 whole reactions that were checked against tabulated enthalpies (of metal halides, carbonyls and RuO₄), all four methods put the way from the gaseous precursor to the film too far uphill, by a mean 1.6 to 1.9 eV a molecule (47% to 57% of the mean size). Their spread doesn't show this error, and how it's shared among the steps is unknown.", "A random 75 early fragments were searched again, about three times as hard and from another seed. In rev-vdW-DF2 that found a state over 0.1 eV lower (3% of a mean formation energy) in 6 of them, by at most 0.8 eV. The larger ones among them had had about 50 to 65 starts on PET-MAD, where later ones have 112."], "first_starts_that_became_something_else_on_PET-MAD": {"Hf(NH2)I2* + H*": 91, "HfH(NH2)I2*": 7, "Hf(NH2)I* + HI*": 2}, "formation_energy_eV": {"reaction": "Hf(solid) + 2 HI(g) + NH3(g) → Hf(NH2)(HI)I* + H2(g)", "rev-vdW-DF2": -3.74, "r²SCAN+rVV10": -4.28, "optB88-vdW": -4.05, "RPBE": -2.34, "range": "1.94 eV, 54% of their mean size (0.54 eV without RPBE)", "signs": "agree"}, "in_rev-vdW-DF2": {"bonded": "Hf to 4 Hf and 1 N; I to 1 Hf (×2); N to 1 Hf", "bonds_to_the_slab_Å": {"Hf1–N(s)": [2.11], "Hf1–Hf(s)": [3.05, 3.15, 3.18, 3.29], "I2–Hf(s)": [3.55], "I4–Hf(s)": [3.03], "N5–Hf(s)": [2.26]}, "own_bonds_Å": {"Hf1–I2": 2.78, "I2–H3": 1.92, "Hf1–I4": 2.91, "Hf1–N5": 2.18, "N5–H6": 1.03, "N5–H7": 1.03}, "bader_charge_e": -0.4, "bader_charges_e": {"Hf1": 1.42, "I2": -0.32, "H3": -0.24, "I4": -0.65, "N5": -1.33, "H6": 0.35, "H7": 0.36}, "work_function_eV": {"clean": 2.87, "with_it": 3.84}, "d_band_centre_of_the_bonded_atoms_when_clean_eV": 1.44, "largest_move_of_a_slab_atom_Å": 0.14, "wavenumbers_cm-1": "16 30 33 54 70 81 109 142 150 160 290 358 400 454 514 639 656 1018 1472 3330 3407", "structure_Å": "Hf1 0.00 0.00 2.11; I2 1.65 -1.83 3.40; H3 1.23 -2.54 5.13; I4 -2.56 1.09 2.97; N5 0.85 2.01 2.24; H6 1.78 1.99 2.68; H7 0.29 2.71 2.73; Hf(s) -1.17 -1.94 -0.07; Hf(s) 0.90 2.19 -0.01; Hf(s) -2.21 1.15 -0.03; Hf(s) 1.96 -0.93 -0.02; N(s) -0.12 0.14 0.01"}, "doubts": ["Some of these results are doubtful; see the notes after them."], "notes_on_the_results": {"doubts": ["In DFT 1 of its 3 starts didn't stay whole, and the lowest of those became Hf(NH2)I2* + H*, so this minimum may be a high and short-lived one, whose energy is no guide to how strongly the face binds it."]}, "run_times": ["a search for a fragment's poses with the learned potential PET-MAD (87 atoms): 432 s on 16 vCPUs (AMD EPYC).", "relaxations with a learned potential, and not DFT (87 atoms): 30 s on one shared H100.", "rev-vdW-DF2 relaxation of a slab, 4 runs (80 to 87 atoms): 41 to 665 s each on 16 vCPUs (AMD EPYC).", "rev-vdW-DF2 single point on a slab, with a search for lower electronic states, 3 runs (80 to 87 atoms): 50 to 1,300 s each on 16 vCPUs (AMD EPYC, Intel Xeon).", "r²SCAN+rVV10 single point on a slab, with a search for lower electronic states, 2 runs (80 to 87 atoms): 185 to 222 s each on 16 vCPUs (AMD EPYC).", "optB88-vdW single point on a slab, with a search for lower electronic states, 2 runs (80 to 87 atoms): 68 to 76 s each on 16 vCPUs (AMD EPYC).", "RPBE single point on a slab, with a search for lower electronic states, 2 runs (80 to 87 atoms): 60 to 123 s each on 16 vCPUs (AMD EPYC, Intel Xeon).", "rev-vdW-DF2 force constants of an adsorbate by finite differences in the DFT code, 2 runs (87 atoms): 927 to 1,054 s each on 16 vCPUs (AMD EPYC, Intel Xeon)."]}